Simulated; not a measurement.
{"formula": "IrSe2F", "space_group": "R3m", "property": "Bader charges", "method": {"name": "r²SCAN+rVV10, with Bader's analysis of the density", "program": "our DFT code", "known_error": "In our tests on over 100 crystals, our DFT code's and VASP's mean charges of an element differed by 0.01 e in the median, and by about 0.3 e at most, in perchlorates, where our DFT code's match a calculation with all the electrons."}, "notes": ["Sites are numbered by element in the order of the structure's list, and are given only where an element's atoms differ by 0.05 e or more.", "A Bader charge is not an oxidation state: in a salt it's usually smaller, and in an alloy it also counts how the atoms share the space.", "Our own script averages the atoms' charges, and gives any maximum of the density on a bond between two like atoms of a non-metal or metalloid to those atoms.", "The values leave out spin–orbit coupling.", "The remaining notes are on the crystal's structure and ground state.", "In our tests on compounds of Rh, Ir, Pd, Pt or Au with oxygen or a halogen, the gap in r²SCAN+rVV10 was typically 30 to 50% narrower than HSE06's, which may itself be too wide.", "With spin–orbit coupling a gap in r²SCAN+rVV10 is usually too narrow, so it needn't be nearer the real one than the gap without."], "values": {"mean_charges_e": {"Ir": 0.22, "Se": 0.2, "F": -0.62}, "charges_of_unlike_sites_e": {"Se1": -0.15, "Se2": 0.54}, "mean_basin_volumes_Å3": {"Ir": 18.4, "Se": 22.1, "F": 17.7}}, "structure": {"cell": {"a": 3.783, "c": 19.683}, "sites": [["Ir", "3a", 0, 0, 0], ["Se", "3a", 0, 0, 0.2649], ["Se", "3a", 0, 0, 0.7167], ["F", "3a", 0, 0, 0.8079]], "relaxed_in": "r²SCAN+rVV10", "starting_structure": "a calculated one from the Alexandria database"}, "ground_state": {"method": "r²SCAN+rVV10", "program": "our DFT code", "energy_above_hull_meV_per_atom": 142, "magnetic_order": "none"}, "run_times": {"this_property": ["Our DFT code, r²SCAN+rVV10 single point with Bader charges (4 atoms, 500 k-points): 10 s on 4 vCPUs (AMD EPYC)."]}}